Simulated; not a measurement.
{"formula": "HfZr4Ag", "space_group": "P4/mmm", "property": "orbital make-up of the electronic states", "method": {"name": "r²SCAN, with Löwdin's projections of the states", "program": "our DFT code", "known_error": "In our tests on 61 crystals, our DFT code and VASP agreed within 0.05 eV on a centre and 1 point on a share nine times in ten, but another choice of orbitals often changes a share by 10 to 60% of itself, and typically moves a centre by 0.1 eV, or by 0.3 for an early metal's d and 0.7 for a metal's p."}, "notes": ["Our DFT code projects the states on free atoms' orbitals, made orthogonal by Löwdin's method, and our own script averages over energy, so counts and shares are approximate.", "A shell's centre is the mean energy of the middle 80% of its filled states, over all its element's atoms, and its marks are the means around their 10% and 90% points. Its count includes its share of the bonds, so a formally empty shell has one too.", "Energies are from the Fermi level, and states are counted down to −12 eV, or −17 for Hf 5d and Zr 4d. A shell may have gaps between its marks, so its centre is a mean and needn't be a level. Weight in a distant band can pull a mark far out, and the centre too.", "Densities of states are of both spins, and are converged to about 5%, except beside narrow peaks and in dips. Those at the Fermi level are averaged over about 0.1 eV, so beside a steep edge they take in its tail.", "The rest of the states lies in shells that aren't named, such as most elements' outer s, or in no orbital, as between the atoms. Most metals' empty p shells aren't projected on, so their neighbours' counts and shares take in part of that weight.", "These states are calculated without spin–orbit coupling, which would split Hf 5d."], "values": {"filled_shells": {"Hf 5d": {"electrons_per_atom": 3.0, "centre_eV": -1.47, "lower_mark_eV": -2.9, "upper_mark_eV": -0.3}, "Zr 4d": {"electrons_per_atom": 3.1, "centre_eV": -1.45, "lower_mark_eV": -3.3, "upper_mark_eV": -0.3}, "Ag 4d": {"electrons_per_atom": 9.7, "centre_eV": -5.37, "lower_mark_eV": -5.8, "upper_mark_eV": -4.5}}, "states_at_the_fermi_level_per_eV_per_atom": 1.12, "mean_states_per_eV_per_atom_in_ranges_from_the_fermi_level": {"−1.5 to 0 eV": 1.07, "−0.3 to 0 eV": 0.97, "0 to 0.3 eV": 1.05, "0 to 1.5 eV": 1.14}, "shares_at_the_fermi_level_percent": {"Zr 4d": 65, "Hf 5d": 18, "Ag 4d": 1, "the rest": 16}, "states_at_the_fermi_level_per_eV_per_atom_of_its_element": {"Hf 5d": 1.2, "Zr 4d": 1.1, "Ag 4d": 0.043}}, "structure": {"cell": {"a": 3.196, "c": 12.942}, "sites": [["Hf", "1a", 0, 0, 0], ["Zr", "2g", 0, 0, 0.3442], ["Zr", "2h", 0.5, 0.5, 0.1724], ["Ag", "1d", 0.5, 0.5, 0.5]], "relaxed_in": "r²SCAN", "starting_structure": "a calculated one from the Alexandria database"}, "ground_state": {"method": "r²SCAN", "program": "our DFT code", "energy_above_hull_meV_per_atom": 61, "magnetic_order": "none"}, "notes_on_the_results": {"notes": ["Within 1.5 eV of the Fermi level the density of states, per eV and atom and averaged over about 0.1 eV, is highest (1.39) at +1.30 eV. Within 1.5 eV of the Fermi level it is lowest (0.90) at −0.30 eV."]}, "run_times": {"this_property": ["Our DFT code, r²SCAN single point with density of states (6 atoms, 363 k-points, 2,205-point k-mesh for the density of states): 31 s on 4 vCPUs (AMD EPYC)."]}}